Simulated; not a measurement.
{"formula": "Cs2Pt(IO3)6", "space_group": "R-3", "property": "Bader charges", "method": {"name": "r²SCAN, with Bader's analysis of the density", "program": "our DFT code", "known_error": "In our tests on over 100 crystals, our DFT code's and VASP's mean charges of an element differed by 0.01 e in the median, and by about 0.3 e at most, in perchlorates, where our DFT code's match a calculation with all the electrons."}, "notes": ["Sites are numbered by element in the order of the structure's list, and are given only where an element's atoms differ by 0.05 e or more.", "A Bader charge is not an oxidation state: in a salt it's usually smaller, and in an alloy it also counts how the atoms share the space.", "Our own script averages the atoms' charges, and gives any maximum of the density on a bond between two like atoms of a non-metal or metalloid to those atoms.", "The values leave out spin–orbit coupling.", "The remaining notes are on the crystal's structure and ground state.", "In our tests on compounds of Rh, Ir, Pd, Pt or Au with oxygen or a halogen, the gap in r²SCAN was typically 30 to 50% narrower than HSE06's, which may itself be too wide.", "With spin–orbit coupling a gap in r²SCAN is usually too narrow, so it needn't be nearer the real one than the gap without."], "structure": {"cell": {"a": 11.678, "c": 11.729}, "sites": [["Cs", "6c", 0, 0, 0.3377], ["Pt", "3a", 0, 0, 0], ["I", "18f", 0.0278, 0.417, 0.7726], ["O", "18f", 0.0386, 0.5703, 0.3625], ["O", "18f", 0.0556, 0.5306, 0.1301], ["O", "18f", 0.0766, 0.9205, 0.1049]], "relaxed_in": "r²SCAN", "starting_structure": "a calculated one from the Materials Cloud three-dimensional crystals database, as copied in the data set Massive Atomic Diversity"}, "values": {"mean_charges_e": {"Cs": 0.91, "Pt": 1.73, "I": 2.67, "O": -1.09}, "charges_of_unlike_sites_e": {"O1": -1.13, "O2": -1.1, "O3": -1.03}, "mean_basin_volumes_Å3": {"Cs": 32.4, "Pt": 12.4, "I": 17.3, "O": 15.6}}, "ground_state": {"method": "r²SCAN", "program": "our DFT code", "energy_above_hull_meV_per_atom": 0, "magnetic_order": "none"}, "run_times": {"this_property": ["Our DFT code, r²SCAN single point with Bader charges (27 atoms, 100 k-points): 18 s on 16 vCPUs (AMD EPYC)."]}}